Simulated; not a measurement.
{"formula": "Ca3Ge(SO4)2(OH)6·3H2O", "space_group": "P6_3/mmc", "property": "lattice thermal conductivity", "of": {"temperature_K": 300}, "method": {"name": "the phonons' Boltzmann equation with three-phonon, four-phonon and isotope scattering, and wave-like tunnelling between branches, on forces from r²SCAN", "program": "The DFT code, phono3py 4.13 and FourPhonon 1.3, with our own scripts for the force constants", "known_error": "In our tests near 300 K, some in PBEsol, crystals that were too anharmonic for this method or had imaginary modes came out at 0.3 to 4 times the measured value."}, "notes": ["An element's sites are numbered in the order in which the structure lists them.", "Wavevectors q are in the reciprocal axes of the conventional cell.", "The remaining notes are on the crystal's structure and ground state.", "The gap in r²SCAN is typically 20 to 30% too narrow, by our tests."], "caution": "Some of these results are doubtful; see the notes after them.", "structure": {"cell": {"a": 8.486, "c": 10.824}, "sites": [["Ca", "6h", 0.1517, 0.3034, 0.25], ["Ge", "2a", 0, 0, 0], ["H", "12k", 0.156, 0.312, 0.5598], ["H", "12k", 0.4492, 0.8984, 0.6809], ["S", "4f", "1/3", "2/3", 0.0254], ["O", "4f", "1/3", "2/3", 0.6118], ["O", "6h", 0.508, 0.016, 0.25], ["O", "12k", 0.101, 0.202, 0.6099], ["O", "12k", 0.2382, 0.4764, 0.0685]], "relaxed_in": "r²SCAN", "starting_structure": "a measured one from the Crystallography Open Database"}, "values": {"conductivity_W_per_m_K": null}, "ground_state": {"method": "r²SCAN", "program": "dft", "energy_above_hull_meV_per_atom": 0, "magnetic_order": "none"}, "notes_on_the_results": {"notes": ["The conductivity isn't settled, since the calculation gives its phonons a mean width of 11.4% of their frequencies, which is too wide for the method, whose limit is 8%. That width may be the method's error, since the crystal has stiff bonds, with phonons up to 3603 cm⁻¹, and where such bonds swing, as in a molecular ion, this method can overstate four-phonon scattering. Without four-phonon scattering, whose calculated rates are unsure once they are so high, the mean width would be 3.7%. The fitted force constants give no imaginary phonon.", "The solution itself came to 1.59 W/(m K), as a mean over directions. That and the figures below may be far off, and count as no values. In our tests, crystals that were too anharmonic mostly came out at 0.4 to 0.9 times their measured conductivities, but CuI at 4 times. The force constants were fitted to the forces in 20 randomly displaced supercells, with Born charges found by perturbation theory with r²SCAN.", "By direction, the solution came to 1.39 W/(m K) in the plane of a and b, and 1.99 along c.", "The heat capacity is 2.42 MJ/(m³ K). In displacements as large as classical thermal motion's, the cubic forces are 15% of the harmonic ones. The strongest bonds set that figure, which says little of a loosely held atom. Over all the modes, most of which carry little heat, the phonons' widths are on average 11.4% of their frequencies, and would be 3.7% without four-phonon scattering. Four-phonon collisions make 23% of the scattering of those that carry the heat.", "Half of the heat is carried by phonons below 57 cm⁻¹, and nine tenths below 147, in a spectrum that reaches 3603 and whose widest gap runs from 1694 to 3510. Half is carried by free paths of over 14 nm, in modes that hold 0.52% of the heat capacity. Half is carried by phonons that are faster than 3.2 km/s, and half by those that live longer than 3.1 ps. These medians follow whichever modes still carry the heat, so more scattering can raise them.", "By frequency, in steps of 50 cm⁻¹ from zero, the shares of the heat are 38, 47, 6, 2, 2 and 1%, with 5% above 300. By branch, counted from the lowest at each wavevector, the first 6 carry 23, 28, 10, 2, 1 and 1%, and the other 204 together 35%.", "These are the 8 modes with the largest shares of the heat on this mesh of 75 wavevectors, each with its number of equivalent wavevectors, its frequency, speed and lifetime, and their joint share: branch 7 at q = (1/5, 0, 1/3), ×12, 84 cm⁻¹, 5.1 km/s, 3.2 ps, 14.4%; branch 2 at q = (1/5, 0, 1/3), ×12, 48 cm⁻¹, 3.2 km/s, 6.9 ps, 12.8%; branch 3 at q = (1/5, 0, 0), ×6, 50 cm⁻¹, 5.4 km/s, 3.1 ps, 7.8%; branch 2 at q = (1/5, 0, 0), ×6, 34 cm⁻¹, 3.6 km/s, 5.7 ps, 6.4%; branch 1 at q = (1/5, 0, 1/3), ×12, 44 cm⁻¹, 2.9 km/s, 3.8 ps, 5.5%; branch 1 at q = (1/5, 0, 0), ×6, 27 cm⁻¹, 2.8 km/s, 6.5 ps, 4.6%; branch 2 at q = (1/5, 1/5, 1/3), ×12, 62 cm⁻¹, 2.6 km/s, 3.7 ps, 3.3%; branch 11 at q = (2/5, 0, 0), ×6, 96 cm⁻¹, 4.6 km/s, 2.4 ps, 3.2%. The modes nearest Γ also stand for the longer waves that the mesh misses, so their shares, and those of the lowest frequencies, depend on the mesh. The four-phonon rates are sampled at random, so the lifetime and share of a mode that is scattered mostly that way can be far off.", "It would be 35% higher without four-phonon scattering, 1% higher with one isotope of each element, and the same by relaxation times. Tunnelling between modes gives 41% of it, or 0.66 W/(m K), which is left out of the shares of the heat above. Our own correction for the longest sound waves, which phono3py's mesh samples poorly, gives 13% of the conductivity. In grains of 100 nm, whose walls scatter every phonon, it is 1.47 W/(m K), or 92% as much. That includes 0.66 W/(m K) of tunnelling, which was calculated again with the walls' scattering added to the modes' widths. Of the heat in those grains, tunnelling aside, half is carried below 60 cm⁻¹ and nine tenths below 170, and the lowest three branches carry 59%. With tunnelling, the conductivity within such a grain is 1.28 W/(m K) along a, 1.28 along b and 1.83 along c. Tunnelling isn't calculated again for the mean values without four-phonon scattering and with one isotope of each element, but is held at 0.66 W/(m K).", "By the fitted force constants, the lowest optical mode at Γ is 58 cm⁻¹, moving the atoms mostly perpendicular to c, with 82% of its kinetic energy on O (67% on O4 and 10% on O2) and 16% on Ca; and the lowest mode of the waves that double the cell, at M, is 51 cm⁻¹, moving the atoms mostly perpendicular to c, with 56% of its kinetic energy on O (26% on O4 and 20% on O3), 19% on Ca and 16% on Ge. A mode can be low because its atoms are heavy, so these shares needn't show which atom is held most loosely.", "At 300 K its phonons are strongly damped. Heat then also shifts their frequencies, which is left out, and can change the value by a third or more. The widths and the four-phonon share may be too high, and the conductivity too low, since the crystal has stiff bonds, with phonons up to 3603 cm⁻¹, and where such bonds swing, as in a molecular ion, this method can overstate four-phonon scattering. Hydrogen's zero-point motion is large, and its effect on the force constants is left out. In our test, r²SCAN gave LiH 1.5 times its measured conductivity, and NaH 3 times a pressed pellet's.", "A separate calculation of its harmonic spectrum, by frozen waves, found no imaginary mode at its own wavevectors."]}, "run_times": {"this_property": ["Drawing of randomly displaced supercells: 6 s on 4 vCPUs (AMD EPYC).", "r²SCAN single point, 24 runs: from 15 s (210 atoms, 2 k-points) to 68 s (350 atoms, 4 k-points) on 16 vCPUs, summing to 12 min.", "r²SCAN DFPT permittivity and Born charges with their ground state (70 atoms, 3×3×3 k-mesh, further k-points of its own for the field's response): 39 s on 16 vCPUs (AMD EPYC).", "phono3py and FourPhonon, phonon Boltzmann transport with three-phonon scattering and randomly sampled four-phonon processes, after a fit of force constants to given forces (70 atoms, 75 three-phonon q-points): 13 min on 16 vCPUs (AMD EPYC).", "Together these used 6.9 vCPU-hours."]}}